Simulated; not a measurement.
{"formula": "GdOI", "space_group": "P4/nmm", "property": "magnetocrystalline anisotropy and orbital moments", "method": {"name": "r²SCAN with spin–orbit coupling, in the projected form, by second variation, and then self-consistently", "program": "dft", "known_error": "On insulators of Gd and Eu in our tests, the results that passed our checks missed the measured anisotropy by up to 0.4 meV for each such atom. r²SCAN has no unique form for spins that can tilt. On 60 random magnets with small cells, in the DFT code but with older PAW data and coarser k-meshes, the spin–orbit part in its multicollinear form, which we trust less, differed from the projected form's by a median of 21%, and had the other sign for 6."}, "notes": ["In the calculated order, spins are opposed in all of the Gd–Gd pairs at 3.59 Å and in none at 3.96 Å. The real crystal's pattern can be another.", "A half-filled f shell has next to no orbital moment, so its own anisotropy is small. In our tests on gadolinium and on compounds of it and of europium, the results that passed our checks missed the measured anisotropy by up to 0.4 meV for each such atom in insulators, in r²SCAN, and by up to 1.8 in metals, in PBEsol.", "The anisotropy is for 0 K, and includes the dipolar energy. We haven't tested the orbital moments against measurements.", "The remaining notes are on the crystal's structure and ground state.", "The gap in r²SCAN+rVV10 is typically 20 to 30% too narrow, by our tests.", "With spin–orbit coupling a gap in r²SCAN+rVV10 is usually too narrow, so it needn't be nearer the real one than the gap without.", "r²SCAN+rVV10 can choose the wrong magnetic order, or give one to a crystal that really has none."], "caution": "Some of these results are doubtful; see the notes after them.", "values": {"anisotropy_constant_MJ_per_m3": -0.16, "anisotropy_energy_meV_per_magnetic_atom": -0.072, "easy_plane_at_right_angles_to": "c", "direction_is_clear_of_the_known_error": false, "orbital_moments_μB": {"spins along c": {"Gd": 0.019}, "spins along a": {"Gd": 0.016}}}, "structure": {"origin_choice": 2, "cell": {"a": 3.964, "c": 9.193}, "sites": [["Gd", "2c", 0.25, 0.25, 0.122], ["O", "2a", 0.75, 0.25, 0], ["I", "2c", 0.25, 0.25, 0.6741]], "relaxed_in": "r²SCAN+rVV10", "starting_structure": "a calculated one from the Alexandria database"}, "ground_state": {"method": "r²SCAN+rVV10", "program": "dft", "energy_above_hull_meV_per_atom": 0, "magnetic_order": "antiferromagnetic"}, "notes_on_the_results": {"notes": ["Spin–orbit coupling is added to the collinear state by second variation, and then self-consistently. In r²SCAN the spin moments within atomic spheres are Gd ±6.85 μB. Without spin–orbit coupling, and on a rough k-mesh, the gap is about 3.5 eV. With the coupling, the narrowest in the self-consistent runs is 3.09 eV.", "The spins come out lying in the plane at right angles to c. Along c they cost 0.072 meV per magnetic atom more, so K = −0.161 MJ/m³. K is less than semilocal functionals can miss by for half-filled f shells, so which direction is easier isn't settled.", "In meV per magnetic atom, the energy along a less that along c is made of +0.128 from spin–orbit coupling in second variation, −0.005 from making it self-consistent and −0.195 from the dipolar fields between the atoms (without a sample's shape). Half the change in each element's spin–orbit energy is Gd +0.094, O +0.008, I −0.012. That splits what two elements cause together equally between them, and would add up to the first part if second order were exact.", "Orbital moments are means over a site's atoms, projected on orthogonalised (Löwdin) atomic orbitals, in second variation, and positive where parallel to the atom's spin.", "The dipolar part is summed over the spin density of the run without spin–orbit coupling. It leaves out each atom's field on itself, taking an atom to be all the points that lie nearest to it. With touching spheres as the atoms, it would be −0.194 meV per magnetic atom, in place of −0.195.", "In its projected form, r²SCAN sees the spin density only along the direction that is being tested, so a tilt of the spins away from that direction has no exchange field.", "The finest k-mesh has 512 points, with a smearing of 0.05 eV. The directions are compared by their free energies at that smearing. The PAW data and the cutoff, of 594 eV, are the defaults of the DFT code.", "The remaining notes are on the crystal's structure and ground state.", "Learned potentials relaxed some other structures of this formula and put them higher, and DFT didn't calculate them, so one may still be lower."]}, "run_times": {"this_property": ["r²SCAN single point (6 atoms, 64 k-points, spin-polarised): 8 s on 8 vCPUs (Intel Xeon).", "NumPy and SciPy, dipolar sum over the spin density: 2 s on 8 vCPUs (Intel Xeon).", "r²SCAN single point with force-theorem magnetic anisotropy, continued from the converged state, 2 runs (6 atoms, 64 k-points, spin-polarised): 15 s and 41 s (512-point k-mesh for the non-self-consistent bands) on 8 vCPUs (Intel Xeon).", "r²SCAN+SOC single point, 2 runs (6 atoms, 512 k-points, non-collinear): 61 s to 1.9 min each on 8 vCPUs (Intel Xeon).", "Together these used 32 vCPU-minutes."]}}